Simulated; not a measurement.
{"material": "ZrAg on AlN(0001)", "family": "contacts to nitride semiconductors", "design": {"semiconductor": "AlN", "face": "(0001)", "contact": "ZrAg"}, "name": "ZrAg on AlN(0001)", "semiconductor": "AlN", "semiconductor_face": "(0001)", "contact": "ZrAg", "contact_structure": "relaxed from COD 1509569", "contact_space_group": "P4/nmm", "spin": "none, so any magnetic order is left out", "terminating_element": null, "segregated_element": null, "method": "Periodic cells of alternating semiconductor and contact, each with two interfaces and its own orientation of the contact, which takes the strain. The learned potential PET-MAD chose each cell's endings and arrangement. Our DFT code then relaxed all but the semiconductor's middle in r²SCAN (PAW, 480 eV). A barrier joins r²SCAN's Fermi level to the bulk's HSE06 band edges through the electrostatic potential in that middle, with spin–orbit coupling in the valence edge. It is the named face's, and the interface energy is the mean of that face's and the opposite one's. The interface energy is against the bulk semiconductor and the strained contact, whose strain energy is the learned potential's, at the chemical potentials given, which are in the middle of any range that is left free, and against the pure element for any added atoms. That with no reservoir has each cell at the potentials that favour it least, of those that the two crystals allow. A relaxation has settled once its forces are under 0.12 eV/Å and the next step promises under 0.03 eV, or once they are under 0.35 eV/Å and two steps have gained under 0.03 eV.", "check_against_measurements": {"summary": "This method failed its comparison with measurements on such contacts. Against published electron barriers of 13 contacts on GaN and AlN, it was 1.16 eV off (root mean square), though studies of n-type and p-type layers differ by more than that among themselves. Within one study, the difference between two contacts was 1.00 eV off, which is worse than the 0.42 eV of predicting none. AlGaN₂, BN, most compounds and interface energies are unchecked. That comparison came before the search was made to favour stoichiometric faces, and a rerun of most of its cases was still worse than predicting none. The calculated gaps of GaN and AlN are 3.15 and 5.61 eV, against a measured 3.43 (Liu et al., MRS Proceedings) and 6.02 (Physical Review B 82, 075208, 2010). So these values are this method's, and aren't known to be a real contact's.", "properties": {}}, "notes": ["with one cell, the barrier is that of the arrangement found, and another search could give a different one", "on this polar face the barrier is rough, as the potential's slope in the semiconductor's middle is followed in a straight line to the face", "every interface is clean and at 0 K; the search lets the outer 3 to 4 Å of each crystal mix, which for a reactive metal can take up most or all of the contact, as that may be only 11 Å thick", "the search is short and can miss the lowest arrangement, and the barriers have no image lowering or band bending", "the k-mesh is shifted to leave out the zone's centre, so states at a band's very edge aren't sampled; a negative barrier means that the Fermi level lies in the band, and its size is rough", "VASP supplied the band edges' small steps from the k-mesh to the true extrema, and the spin–orbit shift", "in choosing the cells, any more or less N than a stoichiometric face has was priced at whichever end of the semiconductor's range of chemical potentials favours it least", "the search could add or remove outer atoms, so the element that meets the contact needn't be the one that usually ends this face"], "electron_barrier_eV": 2.51, "hole_barrier_eV": 3.1, "hse06_band_gap_eV": 5.61, "interface_energy_J_per_m2": 2.12, "interface_energy_with_no_reservoir_J_per_m2": 2.14, "values_are": "means over the cells", "cells_without_a_result": 0, "barrier_standard_error_eV": 0.27, "barrier_standard_error_is": "from the 0.27 eV by which such a contact's cells usually scatter", "chemical_potentials_against_the_elements_eV": {"Al": -1.63, "N": -1.63, "Zr": -0.13, "Ag": -0.13}, "cells": [{"contact_face": "(100)", "contact_strains_percent": [3.1, -6.1], "area_angstrom2": 66.8, "formula": "Ag27Al72N72Zr28", "electron_barrier_eV": 2.51, "hole_barrier_eV": 3.1, "interface_energy_J_per_m2": 2.12, "rough_electron_barrier_at_the_opposite_face_eV": 1.96, "k_mesh": [4, 4, 1], "largest_force_eV_per_angstrom": 0.118, "relaxation_settled": true, "thickest_mixed_layer_angstrom": 0.0, "contact_atoms": 55, "contact_atoms_over_3.6_angstrom_from_the_semiconductors": 42, "structure_from_the_learned_potential": {"lattice_angstrom": [[6.212, 0.0, 0.0], [0.0, 10.759, 0.0], [-0.622, -1.927, 39.428]], "species": ["Ag", "Zr", "Ag", "Zr", "Ag", "Ag", "Ag", "Zr", "Zr", "Zr", "Zr", "Zr", "N", "N", "N", "N", "N", "N", "N", "N", "Al", "Al", "Al", "Al", "Al", "Al", "Al", "Al", "N", "N", "N", "N", "N", "N", "N", "N", "Al", "Al", "Al", "Al", "Al", "Al", "Al", "Al", "N", "N", "N", "N", "N", "N", "N", "N", "Al", "Al", "Al", "Al", "Al", "Al", "Al", "Al", "N", "N", "N", "N", "N", "N", "N", "N", "Al", "Al", "Al", "Al", "Al", "Al", "Al", "Al", "N", "N", "N", "N", "N", "N", "N", "N", "Al", "Al", "Al", "Al", "Al", "Al", "Al", "Al", "N", "N", "N", "N", "N", "N", "N", "N", "Al", "Al", "Al", "Al", "Al", "Al", "Al", "Al", "N", "N", "N", "N", "N", "N", "N", "N", "Al", "Al", "Al", "Al", "Al", "Al", "Al", "Al", "N", "N", "N", "N", "N", "N", "N", "N", "Al", "Al", "Al", "Al", "Al", "Al", "Al", "Al", "N", "N", "N", "N", "N", "N", "N", "N", "Al", "Al", "Al", "Al", "Al", "Al", "Al", "Al", "Ag", "Ag", "Ag", "Ag", "Zr", "Zr", "Zr", "Zr", "Ag", "Ag", "Ag", "Zr", "Zr", "Zr", "Zr", "Zr", "Ag", "Ag", "Ag", "Zr", "Zr", "Zr", "Ag", "Ag", "Ag", "Zr", "Zr", "Zr", "Ag", "Ag", "Ag", "Zr", "Zr", "Zr", "Ag", "Ag", "Ag", "Zr", "Zr", "Zr", "Ag", "Ag", "Ag"], "cartesian_positions_angstrom": [[4.552, 8.412, -14.38], [4.356, 4.54, -14.367], [1.496, 4.547, -14.398], [4.478, 1.137, -13.91], [1.621, 8.326, -14.239], [1.439, 0.982, -13.577], [4.711, 6.504, -12.439], [6.225, 3.482, -12.132], [6.202, 9.409, -12.072], [3.056, 3.507, -12.031], [3.123, 9.34, -11.989], [1.555, 6.246, -12.096], [1.557, 8.082, -10.413], [4.664, 2.732, -10.379], [3.035, 5.367, -10.343], [1.551, 2.711, -10.363], [4.654, 8.166, -10.339], [0.058, 5.375, -10.352], [0.008, 10.67, -10.238], [3.106, 10.663, -10.211], [4.663, 4.54, -9.7], [3.138, 7.178, -9.711], [6.18, 7.191, -9.72], [3.109, 1.72, -9.725], [0.002, 1.728, -9.729], [1.542, 4.467, -9.594], [1.55, 9.857, -9.56], [4.669, 9.888, -9.534], [4.659, 4.502, -7.827], [3.108, 7.174, -7.829], [6.209, 7.176, -7.834], [3.107, 1.788, -7.83], [6.212, 1.786, -7.832], [1.55, 4.48, -7.751], [1.552, 9.849, -7.721], [4.663, 9.863, -7.699], [4.659, 2.694, -7.205], [3.108, 5.383, -7.171], [6.206, 5.386, -7.17], [1.553, 2.675, -7.178], [1.552, 8.051, -7.159], [4.659, 8.059, -7.155], [3.105, 0.009, -7.137], [0.003, 0.011, -7.133], [0.003, 0.007, -5.265], [3.104, 0.006, -5.268], [1.553, 2.683, -5.295], [6.209, 5.382, -5.292], [4.659, 2.692, -5.312], [3.108, 5.381, -5.293], [1.553, 8.057, -5.284], [4.658, 8.06, -5.281], [4.659, 9.862, -4.669], [1.553, 9.86, -4.666], [6.209, 1.799, -4.668], [4.658, 4.481, -4.674], [3.108, 1.798, -4.669], [1.552, 4.48, -4.678], [6.21, 7.169, -4.663], [3.106, 7.168, -4.664], [4.659, 9.863, -2.781], [1.553, 9.863, -2.781], [6.212, 1.793, -2.781], [4.659, 4.483, -2.781], [3.106, 1.793, -2.781], [1.553, 4.483, -2.781], [6.212, 7.173, -2.781], [3.106, 7.173, -2.781], [0.0, 0.0, -2.193], [3.106, 0.0, -2.193], [1.553, 2.69, -2.193], [6.212, 5.38, -2.193], [4.659, 2.69, -2.193], [3.106, 5.38, -2.193], [1.553, 8.069, -2.193], [4.659, 8.069, -2.193], [0.0, 0.0, -0.294], [3.106, 0.0, -0.294], [1.553, 2.69, -0.294], [6.212, 5.38, -0.294], [4.659, 2.69, -0.294], [3.106, 5.38, -0.294], [1.553, 8.069, -0.294], [4.659, 8.069, -0.294], [4.659, 9.863, 0.294], [1.553, 9.863, 0.294], [6.212, 1.793, 0.294], [4.659, 4.483, 0.294], [3.106, 1.793, 0.294], [1.553, 4.483, 0.294], [6.212, 7.173, 0.294], [3.106, 7.173, 0.294], [4.659, 9.863, 2.193], [1.553, 9.863, 2.193], [6.212, 1.793, 2.193], [4.659, 4.483, 2.193], [3.106, 1.793, 2.193], [1.553, 4.483, 2.193], [6.212, 7.173, 2.193], [3.106, 7.173, 2.193], [0.0, 0.0, 2.781], [3.106, 0.0, 2.781], [1.553, 2.69, 2.781], [6.212, 5.38, 2.781], [4.659, 2.69, 2.781], [3.106, 5.38, 2.781], [1.553, 8.069, 2.781], [4.659, 8.069, 2.781], [-0.002, -0.006, 4.688], [3.107, -0.012, 4.695], [1.552, 2.69, 4.693], [6.209, 5.388, 4.688], [4.659, 2.693, 4.685], [3.107, 5.389, 4.695], [1.551, 8.066, 4.7], [4.664, 8.07, 4.694], [4.664, 9.855, 5.276], [1.547, 9.859, 5.266], [6.207, 1.785, 5.244], [4.661, 4.489, 5.25], [3.11, 1.784, 5.239], [1.548, 4.494, 5.243], [6.209, 7.175, 5.28], [3.113, 7.186, 5.27], [3.113, 1.775, 7.146], [6.205, 1.785, 7.155], [1.545, 4.501, 7.157], [1.538, 9.862, 7.187], [4.661, 4.488, 7.168], [3.124, 7.198, 7.196], [4.67, 9.852, 7.211], [6.209, 7.17, 7.22], [1.556, 2.689, 7.644], [3.105, 5.397, 7.697], [4.655, 2.688, 7.693], [3.1, 10.741, 7.725], [1.557, 8.073, 7.761], [6.212, 0.01, 7.766], [6.205, 5.376, 7.751], [4.672, 8.075, 7.809], [1.576, 2.695, 9.529], [3.092, 5.41, 9.605], [4.634, 2.688, 9.613], [3.086, 10.722, 9.645], [1.563, 8.066, 9.682], [-0.001, 0.049, 9.73], [6.197, 5.335, 9.725], [4.686, 8.074, 9.815], [3.102, 1.769, 10.142], [1.577, 4.453, 10.175], [0.013, 1.891, 10.212], [4.592, 4.459, 10.228], [1.524, 9.846, 10.326], [3.1, 7.166, 10.308], [4.654, 9.916, 10.35], [0.062, 7.126, 10.36], [1.699, 2.676, 12.214], [3.038, 5.167, 12.36], [2.954, 0.159, 12.401], [2.096, 8.073, 12.721], [5.19, 8.183, 12.833], [6.065, 4.996, 12.796], [5.964, 0.514, 12.904], [3.84, 2.725, 14.316], [0.894, 9.671, 14.826], [0.896, 6.529, 14.803], [0.782, 2.742, 14.681], [3.8, 6.367, 14.774], [3.78, 9.837, 14.856], [5.584, 8.078, 16.621], [5.583, 0.964, 16.424], [5.578, 4.502, 16.397], [2.308, 8.067, 16.697], [2.318, 1.053, 16.355], [2.338, 4.43, 16.313], [3.783, 6.188, 18.285], [3.779, 9.979, 18.259], [3.77, 2.758, 18.23], [0.873, 6.138, 18.257], [0.873, 10.006, 18.247], [0.855, 2.785, 18.209], [5.594, 8.073, 19.968], [5.6, 0.984, 20.018], [5.6, 4.488, 20.117], [2.287, 8.066, 19.911], [2.283, 1.019, 20.025], [2.283, 4.471, 20.143], [3.764, 6.386, 21.796], [3.784, 9.871, 21.71], [3.79, 2.674, 21.858], [0.85, 6.412, 21.883], [0.882, 9.851, 21.67], [0.868, 2.664, 21.949], [5.592, 8.239, 23.596], [5.594, 0.747, 23.572], [5.57, 4.554, 23.605], [2.302, 8.335, 23.667], [2.273, 0.614, 23.615], [2.308, 4.606, 23.54]]}, "structure_relaxed_in_r2scan": {"lattice_angstrom": [[6.212, 0.0, 0.0], [0.0, 10.759, 0.0], [-0.605, -1.945, 39.51]], "species": ["Ag", "Zr", "Ag", "Zr", "Ag", "Ag", "Ag", "Zr", "Zr", "Zr", "Zr", "Zr", "N", "N", "N", "N", "N", "N", "N", "N", "Al", "Al", "Al", "Al", "Al", "Al", "Al", "Al", "N", "N", "N", "N", "N", "N", "N", "N", "Al", "Al", "Al", "Al", "Al", "Al", "Al", "Al", "N", "N", "N", "N", "N", "N", "N", "N", "Al", "Al", "Al", "Al", "Al", "Al", "Al", "Al", "N", "N", "N", "N", "N", "N", "N", "N", "Al", "Al", "Al", "Al", "Al", "Al", "Al", "Al", "N", "N", "N", "N", "N", "N", "N", "N", "Al", "Al", "Al", "Al", "Al", "Al", "Al", "Al", "N", "N", "N", "N", "N", "N", "N", "N", "Al", "Al", "Al", "Al", "Al", "Al", "Al", "Al", "N", "N", "N", "N", "N", "N", "N", "N", "Al", "Al", "Al", "Al", "Al", "Al", "Al", "Al", "N", "N", "N", "N", "N", "N", "N", "N", "Al", "Al", "Al", "Al", "Al", "Al", "Al", "Al", "N", "N", "N", "N", "N", "N", "N", "N", "Al", "Al", "Al", "Al", "Al", "Al", "Al", "Al", "Ag", "Ag", "Ag", "Ag", "Zr", "Zr", "Zr", "Zr", "Ag", "Ag", "Ag", "Zr", "Zr", "Zr", "Zr", "Zr", "Ag", "Ag", "Ag", "Zr", "Zr", "Zr", "Ag", "Ag", "Ag", "Zr", "Zr", "Zr", "Ag", "Ag", "Ag", "Zr", "Zr", "Zr", "Ag", "Ag", "Ag", "Zr", "Zr", "Zr", "Ag", "Ag", "Ag"], "cartesian_positions_angstrom": [[4.527, 8.463, -14.433], [4.368, 4.544, -14.356], [1.5, 4.577, -14.381], [4.491, 1.248, -13.988], [1.639, 8.309, -14.216], [1.436, 1.092, -13.642], [4.778, 6.586, -12.526], [6.222, 3.441, -12.111], [6.216, 9.633, -12.115], [3.045, 3.464, -12.036], [3.12, 9.632, -12.048], [1.587, 6.248, -12.064], [1.56, 8.072, -10.387], [4.66, 2.737, -10.301], [3.032, 5.381, -10.299], [1.545, 2.714, -10.309], [4.66, 8.148, -10.26], [0.057, 5.381, -10.308], [0.006, 10.684, -10.186], [3.109, 10.678, -10.156], [4.659, 4.549, -9.706], [3.142, 7.199, -9.701], [6.183, 7.199, -9.714], [3.109, 1.738, -9.703], [-0.006, 1.74, -9.704], [1.539, 4.476, -9.595], [1.548, 9.833, -9.574], [4.672, 9.864, -9.536], [4.657, 4.507, -7.798], [3.105, 7.179, -7.791], [6.216, 7.177, -7.797], [3.104, 1.792, -7.788], [6.213, 1.788, -7.788], [1.551, 4.48, -7.727], [1.552, 9.846, -7.706], [4.663, 9.866, -7.676], [4.659, 2.701, -7.211], [3.108, 5.388, -7.179], [6.206, 5.389, -7.179], [1.552, 2.681, -7.178], [1.553, 8.053, -7.158], [4.662, 8.061, -7.165], [3.104, 0.009, -7.149], [0.005, 0.009, -7.142], [0.002, 0.008, -5.253], [3.105, 0.008, -5.258], [1.552, 2.689, -5.277], [6.208, 5.383, -5.28], [4.659, 2.695, -5.297], [3.109, 5.384, -5.28], [1.553, 8.062, -5.266], [4.66, 8.06, -5.269], [4.659, 9.861, -4.682], [1.554, 9.863, -4.677], [6.21, 1.8, -4.679], [4.658, 4.482, -4.684], [3.108, 1.8, -4.68], [1.553, 4.484, -4.689], [6.211, 7.169, -4.673], [3.107, 7.17, -4.674], [4.659, 9.863, -2.781], [1.553, 9.863, -2.781], [6.212, 1.793, -2.781], [4.659, 4.483, -2.781], [3.106, 1.793, -2.781], [1.553, 4.483, -2.781], [6.212, 7.173, -2.781], [3.106, 7.173, -2.781], [0.0, 0.0, -2.193], [3.106, 0.0, -2.193], [1.553, 2.69, -2.193], [6.212, 5.38, -2.193], [4.659, 2.69, -2.193], [3.106, 5.38, -2.193], [1.553, 8.069, -2.193], [4.659, 8.069, -2.193], [0.0, 0.0, -0.294], [3.106, 0.0, -0.294], [1.553, 2.69, -0.294], [6.212, 5.38, -0.294], [4.659, 2.69, -0.294], [3.106, 5.38, -0.294], [1.553, 8.069, -0.294], [4.659, 8.069, -0.294], [4.659, 9.863, 0.294], [1.553, 9.863, 0.294], [6.212, 1.793, 0.294], [4.659, 4.483, 0.294], [3.106, 1.793, 0.294], [1.553, 4.483, 0.294], [6.212, 7.173, 0.294], [3.106, 7.173, 0.294], [4.659, 9.863, 2.193], [1.553, 9.863, 2.193], [6.212, 1.793, 2.193], [4.659, 4.483, 2.193], [3.106, 1.793, 2.193], [1.553, 4.483, 2.193], [6.212, 7.173, 2.193], [3.106, 7.173, 2.193], [0.0, 0.0, 2.781], [3.106, 0.0, 2.781], [1.553, 2.69, 2.781], [6.212, 5.38, 2.781], [4.659, 2.69, 2.781], [3.106, 5.38, 2.781], [1.553, 8.069, 2.781], [4.659, 8.069, 2.781], [-0.003, -0.004, 4.675], [3.108, -0.009, 4.676], [1.554, 2.692, 4.679], [6.208, 5.385, 4.679], [4.659, 2.692, 4.672], [3.108, 5.386, 4.684], [1.551, 8.066, 4.686], [4.663, 8.067, 4.681], [4.661, 9.853, 5.282], [1.55, 9.859, 5.273], [6.208, 1.788, 5.258], [4.661, 4.484, 5.269], [3.111, 1.784, 5.253], [1.549, 4.493, 5.26], [6.209, 7.173, 5.292], [3.111, 7.182, 5.282], [3.116, 1.774, 7.139], [6.205, 1.791, 7.147], [1.544, 4.498, 7.156], [1.544, 9.855, 7.165], [4.66, 4.486, 7.171], [3.12, 7.189, 7.184], [4.666, 9.847, 7.184], [6.207, 7.166, 7.207], [1.563, 2.685, 7.682], [3.104, 5.393, 7.74], [4.653, 2.684, 7.741], [3.101, 10.738, 7.756], [1.557, 8.072, 7.787], [6.212, 0.004, 7.766], [6.205, 5.374, 7.79], [4.667, 8.073, 7.833], [1.588, 2.687, 9.545], [3.094, 5.403, 9.627], [4.642, 2.68, 9.642], [3.093, 10.718, 9.645], [1.56, 8.068, 9.678], [-0.0, 0.034, 9.664], [6.199, 5.342, 9.739], [4.681, 8.073, 9.777], [3.104, 1.748, 10.22], [1.575, 4.447, 10.216], [0.032, 1.846, 10.227], [4.596, 4.454, 10.275], [1.512, 9.855, 10.354], [3.101, 7.18, 10.344], [4.673, 9.909, 10.368], [0.054, 7.152, 10.383], [1.626, 2.686, 12.286], [3.049, 5.173, 12.427], [2.858, 0.184, 12.513], [2.145, 8.051, 12.786], [5.187, 8.2, 12.896], [6.063, 5.073, 12.841], [5.835, 0.537, 13.023], [3.865, 2.755, 14.405], [0.901, 9.68, 14.827], [0.906, 6.533, 14.878], [0.785, 2.771, 14.792], [3.824, 6.368, 14.822], [3.786, 9.849, 14.924], [5.622, 8.105, 16.651], [5.583, 0.978, 16.486], [5.58, 4.524, 16.474], [2.353, 8.091, 16.73], [2.345, 1.046, 16.427], [2.368, 4.458, 16.377], [3.797, 6.238, 18.322], [3.814, 9.975, 18.321], [3.789, 2.77, 18.278], [0.872, 6.172, 18.287], [0.875, 10.009, 18.301], [0.855, 2.795, 18.262], [5.616, 8.074, 20.022], [5.62, 1.006, 20.052], [5.604, 4.519, 20.136], [2.323, 8.08, 19.979], [2.332, 1.022, 20.073], [2.327, 4.508, 20.173], [3.786, 6.411, 21.853], [3.817, 9.884, 21.762], [3.829, 2.706, 21.898], [0.84, 6.402, 21.939], [0.873, 9.864, 21.712], [0.864, 2.72, 21.962], [5.605, 8.257, 23.655], [5.635, 0.797, 23.608], [5.569, 4.568, 23.656], [2.313, 8.363, 23.717], [2.301, 0.688, 23.598], [2.342, 4.589, 23.575]]}}], "run_times": ["structure search with the learned potential PET-MAD (199 atoms): 864 s on 16 vCPUs (AMD EPYC).", "r²SCAN relaxation in our DFT code (199 atoms): 321 s on 16 vCPUs (AMD EPYC).", "r²SCAN single point in our DFT code (199 atoms): 1,729 s on 16 vCPUs (Intel Xeon)."]}